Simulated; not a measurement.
{"formula": "LaMnPoO6", "space_group": "C2/c", "property": "magnetic ground state among collinear orders", "method": {"name": "r²SCAN+U (U = 1.7 eV on Mn)", "program": "dft", "known_error": "On oxides and halides with a U in our tests, it told rightly whether a magnet has a net moment or is an antiferromagnet in 158 of 184, missed measured ordered moments by 0.3 μB on average, and gave an order to 10 of 11 that really have none."}, "notes": ["The moments are spins alone, and a site's is that within a sphere whose radius is about 0.4 of its atom's shortest bond.", "A label such as O2 counts that element's sites, in the structure's order.", "The values with spin–orbit coupling rest on a further run, with no atom moved and the spins started along c. All the others leave it out.", "Nearly all the compounds of Po from which the hull is built are copies of like elements' compounds, so a missing competing phase is likelier than usual.", "In our tests on oxides, the gap in r²SCAN with a U missed measured ones by 0.5 eV on average, and was about as often too wide as too narrow.", "With a U, an order of the d orbitals can distort a crystal far more than it really does."], "caution": "Some of these results are doubtful; see the notes after them.", "values": {"magnetic_order": "antiferromagnetic", "kind_of_order_is_decided_in_this_method": true, "net_moment_μB_per_formula_unit": 0.0, "site_moments_μB": {"Mn": [3.34, -3.34], "O2": [0.06, -0.06]}, "with_spin_orbit": {"sizes_of_spin_moments_μB": {"Mn": 3.34}}, "without_it_on_the_same_k_points": {"sizes_of_spin_moments_μB": {"Mn": 3.34}}, "list_of_orders": [{"order": "the ground state's order (spins opposed in all of the Mn–Mn pairs at 5.27 Å, all at 6.00 Å, none at 6.10 Å and all at 6.14 Å)", "energy_meV_per_magnetic_atom": -5.4}, {"order": "spins opposed in all of the Mn–Mn pairs at 5.27 Å, half at 6.00 Å, half at 6.10 Å and half at 6.14 Å", "energy_meV_per_magnetic_atom": -5.2}, {"order": "spins opposed in all of the Mn–Mn pairs at 5.27 Å, none at 6.00 Å, all at 6.10 Å and none at 6.14 Å", "energy_meV_per_magnetic_atom": -5.0}, {"order": "spins opposed in half of the Mn–Mn pairs at 5.27 Å, none at 6.00 Å, half at 6.10 Å and all at 6.14 Å", "energy_meV_per_magnetic_atom": -1.2}, {"order": "parallel spins", "energy_meV_per_magnetic_atom": 0}]}, "structure": {"cell": {"a": 5.476, "b": 9.006, "c": 10.475, "beta": 91.78}, "sites": [["La", "4a", 0, 0, 0], ["Mn", "4e", 0, 0.3268, 0.25], ["Po", "4e", 0, 0.6648, 0.25], ["O", "8f", 0.1313, 0.4863, 0.3553], ["O", "8f", 0.1721, 0.1911, 0.8672], ["O", "8f", 0.1807, 0.1787, 0.3509]], "relaxed_in": "r²SCAN+U (U = 1.7 eV on Mn)", "starting_structure": "a guess, made by putting other elements into another crystal's structure, with its cell estimated from like compounds, by learned potentials and a fit to DFT's volumes"}, "ground_state": {"method": "r²SCAN+U", "program": "dft", "energy_above_hull_meV_per_atom": 101}, "notes_on_the_results": {"notes": ["By their coarse meshes of k-points, the list's energies can be several meV off.", "The crystal's relaxation began in space group P-31c with 18 atoms in the primitive cell, and didn't keep that symmetry.", "Spins are opposed in all of the Mn–Mn pairs at 5.27 Å and in none at 5.48 Å. The spins form alternating (100) layers, 2.7 Å apart.", "This is the lowest state found from ten collinear starts. The list's distances and energies, per Mn, are from rougher runs with fewer k-points, on the structure relaxed from parallel spins. With the full k-points, and relaxed only where that promised a gain, this state lies 5.4 meV per Mn below parallel spins. Relaxing this order promised next to no gain, so its structure is the one to which the parallel start relaxed. The list leaves out further states, from −1.2 up.", "The electrons with a U may settle in several states, and this is the lowest that a search found in this cell. The orbitals with a U have less symmetry than the starting structure, and the atoms were free to follow.", "The ground state's band edges weren't searched for again with spin–orbit coupling, so its gap with that may be too wide."]}}